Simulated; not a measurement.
{"formula": "ScNbH4", "space_group": "P4/mmm", "property": "plasma frequency and Fermi velocity", "method": {"name": "r²SCAN", "program": "The DFT code and BoltzTraP2 26.3.1", "known_error": "In our tests on 28 metals, its plasma frequencies missed the measured ones by 13% in the median and were mostly too high, most of all in the magnets Fe and FeSn, at 1.7 and 2.6 times the measured."}, "notes": ["BoltzTraP2 interpolated the bands from 480 irreducible k-points. The sums over the Fermi surface are at 300 K, without spin–orbit coupling. The plasma frequency is Drude's, unscreened. All electrons are taken to have one mean free path λ, which isn't calculated. Correlations that make electrons heavier are left out.", "These are the figures of the magnetic order that is given, and can change much with that order."], "caution": "The crystal's structure or ground state is in some doubt; see the notes after the results.", "structure": {"cell": {"a": 3.331, "c": 4.498}, "sites": [["Sc", "1a", 0, 0, 0], ["Nb", "1d", 0.5, 0.5, 0.5], ["H", "4i", 0, 0.5, 0.2659]], "relaxed_in": "r²SCAN", "starting_structure": "a calculated one, made by putting other elements into a structure from the Materials Project or the Crystallography Open Database and relaxing it with the learned potential PET-OMat"}, "values": {"plasma_frequency_eV": 2.74, "rms_fermi_velocity_1e5_m_per_s": 2.83, "resistivity_times_mean_free_path_1e-16_ohm_m2": 22.0, "lowest_plasma_frequency_eV": 2.07, "highest_plasma_frequency_eV": 3.03, "resistivity_times_mean_free_path_along_best_axis_1e-16_ohm_m2": 18.8, "resistivity_times_mean_free_path_along_worst_axis_1e-16_ohm_m2": 33.2}, "ground_state": {"method": "r²SCAN", "program": "dft", "energy_above_hull_meV_per_atom": 18, "magnetic_order": "antiferromagnetic", "kind_of_order_is_decided_in_this_method": false}, "notes_on_the_results": {"notes": ["The plasma frequency is 3.03 eV in the ab plane and 2.07 along c, with a root mean square of 2.74. On their own k-mesh, these sums have 0.30 states per eV and atom at the Fermi level.", "The resistivity times λ is 18.8 × 10⁻¹⁶ Ω m² in the ab plane and 33.2 along c, with a harmonic mean of 22.0.", "The remaining notes are on the crystal's structure and ground state.", "The magnetic order is undecided, since the lowest states are too close to rank with confidence. Only some starts reach its moments, and DFT often gives such a metal moments that the real one lacks, so this one's may not be real."]}, "run_times": {"this_property": ["r²SCAN single point with band energies, 5 runs (12 atoms, 864 k-points, spin-polarised): from 9 s (bands at 480 k-points) to 17 s (bands at 320 k-points) on 16 vCPUs (Intel Xeon), summing to 59 s.", "BoltzTraP2, band interpolation and Boltzmann transport, 3 runs (12 atoms): from 4 s (10 bands, 84 irreducible k-points) to 5 s (12 bands, 480 irreducible k-points) on 4 vCPUs (AMD EPYC), summing to 13 s.", "Together these used 17 vCPU-minutes."]}}